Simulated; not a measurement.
{"formula": "CoCu", "space_group": "R-3m", "property": "electric field gradients and quadrupole couplings", "method": {"name": "r²SCAN", "program": "dft", "known_error": "In our tests on 74 crystals, none a known magnet or with a U, 83 quadrupole couplings lay typically 10% from the measured ones, but small ones can be far off, and in four salts with nearly degenerate d orbitals Fe's Mössbauer splittings were mostly 1.6 to 3 times too large."}, "notes": ["The gradients are for atoms at rest. Vzz is the tensor's principal value of largest size. A coupling is the size of eQVzz/h, for the isotope's tabulated quadrupole moment Q (Stone, IAEA, INDC(NDS)-0833, 2021). A site's number counts its element's sites in the structure's order.", "The gradients are those of the magnetic state, whose order, uneven filling of the orbitals or slight distortion can give a site a gradient or an asymmetry that the structure's symmetry forbids. Where it makes a site's atoms differ, the largest is given. An NQR line leaves out the hyperfine field of that order, which would split it.", "The remaining notes are on the crystal's structure and ground state.", "r²SCAN puts the magnetic metals Cr, Fe and Co too low in energy beside many of their compounds, so one that has been made can seem unstable, most of all where that element is among its competing phases.", "r²SCAN can give a metal moments that are too large, or that the real one lacks, and can choose the wrong order."], "caution": "Some of these results are doubtful; see the notes after them.", "values": {"sites": {"Co1": {"Vzz_1e21_V_per_m2": 2.21, "asymmetry": 0.0, "isotope": "59Co", "quadrupole_coupling_size_MHz": 22.5, "highest_NQR_line_MHz": 4.82}, "Co2": {"Vzz_1e21_V_per_m2": -0.73, "asymmetry": 0.0, "isotope": "59Co", "quadrupole_coupling_size_MHz": 7.45, "highest_NQR_line_MHz": 1.6}, "Cu1": {"Vzz_1e21_V_per_m2": 0.09, "asymmetry": 0.0, "Vzz_axis": "along c", "isotope": "63Cu", "quadrupole_coupling_size_MHz": 0.476, "highest_NQR_line_MHz": 0.238}, "Cu2": {"Vzz_1e21_V_per_m2": -0.1, "asymmetry": 0.0, "Vzz_axis": "along c", "isotope": "63Cu", "quadrupole_coupling_size_MHz": 0.55, "highest_NQR_line_MHz": 0.275}}}, "structure": {"cell": {"a": 2.497, "c": 49.344}, "sites": [["Co", "6c", 0, 0, 0.0608], ["Co", "6c", 0, 0, 0.3127], ["Cu", "6c", 0, 0, 0.1878], ["Cu", "6c", 0, 0, 0.4367]], "relaxed_in": "r²SCAN", "starting_structure": "a calculated one from the Open Quantum Materials Database"}, "ground_state": {"method": "r²SCAN", "program": "dft", "energy_above_hull_meV_per_atom": 40, "magnetic_order": "ferromagnetic", "kind_of_order_is_decided_in_this_method": false}, "notes_on_the_results": {"notes": ["At Cu2, a coarser mesh of k-points changes the gradient by 18%.", "By Löwdin's projections, Cu1's d orbitals hold 9.80 electrons, and dxy + dx²−y² − (dxz + dyz)/2 − dz² is 0.00, with z along the axis of Vzz; Cu2's d orbitals hold 9.78 electrons, and dxy + dx²−y² − (dxz + dyz)/2 − dz² is +0.01, with z along the axis of Vzz. These counts move charge from anions to cations, so they compare only between sites with like neighbours, and to about 0.03 electron. A positive imbalance makes Vzz more positive, but uneven p orbitals, which aren't counted, often outweigh it.", "At Co1 and Co2, a coarser mesh of k-points may change the gradient by up to a quarter, or by 0.04 × 10²¹ V/m² where it is small.", "The remaining notes are on the crystal's structure and ground state.", "The magnetic order is undecided, since the lowest states are too close to rank with confidence."]}, "run_times": {"this_property": ["r²SCAN single point with electric field gradients, 2 runs (8 atoms, spin-polarised): 73 s (2,700 k-points) and 2.5 min (4,624 k-points) on 16 vCPUs (Intel Xeon).", "r²SCAN single point (8 atoms, 1,250 k-points, spin-polarised): 64 s on 16 vCPUs (Intel Xeon).", "Together these used 77 vCPU-minutes."]}}